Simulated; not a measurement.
{"step": "Al(CH3)2Cl* → Al(CH3)2* + Cl*", "covered_by": "acac*, 4 in the cell, or 2.4 a nm²", "abbreviations": {"acac": "acetylacetonate, C5H7O2"}, "face": "NiAl(110)", "about": "Part of a network of reactions for the thermal atomic layer deposition of NiAl on itself. The slab was cut from the crystal at rev-vdW-DF2's lattice (a = 2.881 Å), and is 6.2 Å thick, with its lowest 50% of atoms held and Al and Ni outermost. In rev-vdW-DF2 it had the lowest surface energy of 8 endings of 5 low-index faces that aren't polar, each in its smallest cell, at chemical potentials midway between those of the film's equilibria with its two neighbouring solids. In rev-vdW-DF2's tests of this slab with Cl, CO and an adatom, a finer k-mesh than the energies' moved an energy of adsorption by up to 0.02 eV (1.2%), a wider cell (where the site was the same) by 0.01 eV (1.1%), and more held layers by 0.04 eV (2.9%), where the percentages are of those energies' mean size.", "method": "Plane-wave PAW DFT in our DFT code. rev-vdW-DF2 made the structures and vibrations, from starts that learned potentials proposed, and r²SCAN+rVV10, optB88-vdW and RPBE are single points on those structures. optB88-vdW is close kin to rev-vdW-DF2, so their agreement shows little. RPBE has no dispersion, so it binds large fragments too weakly, to the slab and to each other. A star marks what is adsorbed. Energies are electronic, with no zero-point energy unless they say so. PET-MAD ran with D3 dispersion. The slab is Al56Ni56, with its lowest 56 atoms held, in a cell of 1.64 nm² by 25 Å, with a dipole correction. Its k-mesh is 2×2 shifted for structures and 3×3 for energies, which are extrapolated from a Gaussian smearing of 0.2 eV. Each energy had a search for lower electronic states. rev-vdW-DF2's also tested for a magnet, and the other methods have spin only where it found one. In a bond or a structure the slab's atoms are marked (s) and the layer's (l), and z is from the slab's highest atom under the layer alone. Atoms count as bonded within 1.22 times the sum of their covalent radii plus 0.1 Å, and hollows of different stacking aren't told apart. Wavenumbers are with the slab held still, so by the reduced mass the stretch of a bond to one of its atoms is too low, by up to about half where that atom is much the lighter. The layer is held still too, so the stretch of a heavy atom's bond to one of its light atoms can be several times too low. The layer's copies are spectators, and whatever the equation names is added to them. Every structure has that same count, which stay whole on the slab but are arranged anew, and its energy is taken against the layer alone, as its own search arranged it, which needn't be the lowest way. What is added can squeeze the spectators into the rest of a small cell, which can cost more than on a wide face at this coverage. Only a metal atom that is added, bare or in a complex, may bond to spectators, and not if one of its ligands is their like. Any other bond to one counts as another species, and so as another step. Whether such a layer would form, or last at a process's temperature, isn't tested here. Each reactant and product is at its lowest found, in a cell of its own with the whole layer. But Al(CH3)2Cl* was sought by landing the free molecule, so a lower form may lie behind a barrier. A path may pass through such a form, and the values still count from the given one.", "the_layer_alone_in_rev-vdW-DF2": {"copies_by_their_bonds": {"O to 1 Al (×2)": 4}}, "search": "The learned potential PET-MAD began 18 scans and 40 guesses with the bonds half made, tried tops in 64 further arrangements of the spectators, and refined the lowest. DFT tried 2 of its lowest paths, and a lower one may exist. Moves between sites, of the spectators too, are taken to be faster than the step.", "known_errors": ["Against 15 barriers of small molecules on Ru, Rh, Ir and NiAl, derived from measurements (three are those of functionals that match molecular beams, one of them RPBE), the mean absolute error was 0.41 eV (46% of the mean size) in rev-vdW-DF2, 0.50 (55%) in r²SCAN+rVV10, 0.35 (39%) in optB88-vdW and 0.16 (18%) in RPBE. On average rev-vdW-DF2 put the 7 from the gas 0.56 eV (77%) too low, the 5 splittings on the surface 0.29 eV (31%) too low and the 3 recombinations 0.28 eV (22%) too high. In rev-vdW-DF2, 29 differences between them of over 0.2 eV (0.87 on average) were 58% off, and 86% had the right sign. So rev-vdW-DF2 missed our pass mark (0.2 eV and 25%, with differences under 50% off and 85% right in sign). RPBE met it. Trends between faces are barely tested. No measured case had a halogen, a precursor or a large ligand, or was on Mo or a silicide.", "In all 26 whole reactions that were checked against tabulated enthalpies (of metal halides, carbonyls and RuO₄), all four methods put the way from the gaseous precursor to the film too far uphill, by a mean 1.6 to 1.9 eV a molecule (47% to 57% of the mean size). Their spread doesn't show this error, and how it's shared among the steps is unknown.", "That check is of clean faces. Among spectators only two values were checked, water's binding among O on Ru and CO's barrier to burning among O on Rh (with 0.44 of a layer, against the measured 0.5), and the mean absolute error was 0.18 eV (20% of the mean size) in rev-vdW-DF2, 0.33 (37%) in r²SCAN+rVV10, 0.18 (21%) in optB88-vdW and 0.27 (30%) in RPBE. These are too few for a pass.", "A lower arrangement may exist. A fragment that is no step's reactant has seldom had such a start.", "Of 161 random states and tops on covered faces, a search twice as long from another seed found one lower by over 0.1 eV for 29 (18%), by 1.12 eV at most, and only a higher one for 25. It found one for 1 of the 2 that had none.", "In 14 random cases with no spin in the narrower cells, VASP's r²SCAN+rVV10 gave the saddles' heights over their two ends within 0.008 eV of this program's on average (1.0% of their mean size), and 0.04 eV at worst."], "outcome": "The top is a saddle that was converged on DFT's forces, with a negative curvature along its mode. DFT relaxations from its two sides gave the structures before and after it. Those could stop at 0.05 eV/Å, so either may be a shelf and no true minimum.", "top_above_the_reactants_eV": {"covered": {"rev-vdW-DF2": 0.01, "r²SCAN+rVV10": 0.02, "optB88-vdW": 0.02, "RPBE": 0.03, "range": "0.02 eV, of values near zero (0.01 eV without RPBE)"}, "clean": {"rev-vdW-DF2": 0.21, "r²SCAN+rVV10": 0.13, "optB88-vdW": 0.27, "RPBE": 0.31}}, "top_above_the_free_molecule_eV": {"covered": {"rev-vdW-DF2": -1.08, "r²SCAN+rVV10": -1.23, "optB88-vdW": -1.23, "RPBE": 0.62, "range": "1.85 eV, 178% of their mean size (0.15 eV without RPBE)", "signs": "differ, but only by RPBE's"}, "clean": {"rev-vdW-DF2": -0.95, "r²SCAN+rVV10": -1.15, "optB88-vdW": -0.95, "RPBE": 0.05}}, "rise_of_the_top_from_the_clean_face_eV": {"rev-vdW-DF2": -0.13, "r²SCAN+rVV10": -0.07, "optB88-vdW": -0.29, "RPBE": 0.56, "range": "0.85 eV, 324% of their mean size (0.22 eV without RPBE)", "signs": "differ, but only by RPBE's"}, "entrance": "PET-MAD pressed the molecule through the layer onto the slab and lifted it off in several ways, and DFT relaxed only the highest point of the lowest one or two, with the height of its centre held and springs that keep its bonds from stretching far, which can raise it. A point whose layer then moved by over 0.8 Å is passed over, so the easiest way in may be lower. It lay 6.6 Å from the slab, and at -0.11 eV against the free molecule in rev-vdW-DF2. So no clear barrier over the gas was seen, but the potential may hide one further in. The layer moved by up to 0.3 Å in that relaxation, so a point further in may lie higher.", "rates": {"about": "By transition-state theory, at kT/h over the highest in free energy of the top and the two sides, with no tunnelling, diffusion or count of equivalent paths. Where two fragments meet, a constant is per site, and is to be multiplied by both coverages. The adsorbate's atoms vibrate harmonically on a rigid slab, with imaginary modes and those under 50 cm⁻¹ raised to that, which understates the entropy of what is loosely bound. They leave out the layer's own vibrations and the entropy of its arrangements. The products apart have no energy here, so no rise to them is counted.", "°C": [200, 300, 400], "forward": {"rev-vdW-DF2_zero_point_change_to_the_top_eV": -0.01, "rev-vdW-DF2_prefactor_over_the_top_at_300_°C_per_s": "4.5e+12", "log10_rate_constant_per_s": {"rev-vdW-DF2": [12.6, 12.6, 12.6], "r²SCAN+rVV10": [12.5, 12.6, 12.6], "optB88-vdW": [12.5, 12.6, 12.6], "RPBE": [12.4, 12.4, 12.5], "range": [0.2, 0.2, 0.1], "range_without_RPBE": [0.1, 0.0, 0.0]}}, "from_the_gas": {"about": "Of an ideal gas that is trapped at every collision, and then either leaves or takes this step, on 15 sites a nm². It assumes a free way to where the path begins, which may be a ready hole in the layer, so the real chance may be orders of magnitude lower.", "collisions_per_site_and_s_at_10_Pa": [8400.0, 7600.0, 7000.0], "log10_chance_per_collision_if_the_way_in_is_free": {"rev-vdW-DF2": [0.0, 0.0, 0.0], "r²SCAN+rVV10": [0.0, 0.0, 0.0], "optB88-vdW": [0.0, 0.0, 0.0], "RPBE": [-13.0, -11.7, -10.7], "range": [13.0, 11.7, 10.7], "range_without_RPBE": [0.0, 0.0, 0.0]}}}, "in_rev-vdW-DF2": {"apart": {"Al(CH3)2Cl*": "Al to 1 Ni; Cl to 1 Al", "Al(CH3)2*": "Al to 2 Al and 2 Ni; Al to a spectator's O"}, "along_the_path": {"before": {"eV_against_the_top_on_the_structures_mesh": -0.01, "parting_Al1–Cl10_Å": 2.46, "bonded": "Al to 1 Ni; Cl to 1 Al"}, "top": {"eV_against_the_top_on_the_structures_mesh": 0.0, "parting_Al1–Cl10_Å": 2.65, "bonded": "Al to 1 Al and 1 Ni; Cl to 1 Al"}, "after": {"eV_against_the_top_on_the_structures_mesh": -0.18, "parting_Al1–Cl10_Å": 3.5, "bonded": "Al to 1 Al and 1 Ni; Cl to 1 Al and 1 Ni; Al to a spectator's O"}}, "at_the_top": {"bonds_to_the_slab_Å": {"Al1–Ni(s)": [2.45], "Al1–Al(s)": [3.15], "Cl10–Al(s)": [2.35]}, "own_bonds_Å": {"Al1–C2": 1.99, "Al1–C6": 1.99, "Al1–Cl10": 2.65}, "bader_charge_e": -0.18, "bader_charges_e": {"Al1": 2.12, "C2": -0.66, "C6": -0.68, "Cl10": -0.82}, "work_function_eV": {"the_layer_alone": 3.18, "with_it": 3.29}, "wavenumbers_cm-1": "31 63 82 90 100 139 161 175 193 216 234 309 542 596 631 647 679 693 1148 1154 1391 1394 1398 1408 2892 2903 2978 2990 3004 3013", "to_the_nearest_spectators_Å": ["H4–H(l) 2.27", "Al1–O(l) 2.49", "Cl10–H(l) 2.64"], "structure_Å": "Al1 0.00 0.00 1.99; C2 0.86 1.55 2.89; H3 0.83 1.47 3.99; H4 0.38 2.49 2.60; H5 1.91 1.63 2.57; C6 -0.92 -1.38 3.09; H7 -0.58 -2.40 2.84; H8 -2.01 -1.35 2.94; H9 -0.71 -1.21 4.16; Cl10 2.30 -1.32 2.01; Al(s) -2.14 1.17 -0.01; Ni(s) 0.14 0.26 -0.44; Al(s) 2.55 -0.52 -0.18; H(l) 1.18 3.96 4.13; O(l) -2.18 1.20 1.88; H(l) 3.31 0.27 3.86"}}, "notes": ["Some of the clean face's values are from a cell of another width.", "In RPBE the reactant lies above the free molecule at this structure, so barriers and rates from that state mean little there."], "doubts": ["Some of these results are doubtful; see the notes after them."], "notes_on_the_results": {"doubts": ["On a rigid slab the saddle has no imaginary mode, so its lowest one is left out of the rates."]}, "run_times": ["a search for a fragment's layers with the learned potential PET-MAD (224 atoms): 5,037 s on 16 vCPUs (AMD EPYC).", "anneals by molecular dynamics, and relaxations with a learned potential, and not DFT (168 atoms): 86 s on one shared H100.", "relaxations with a learned potential, and not DFT (168 atoms): 3 s on one shared H100.", "rev-vdW-DF2 relaxation of a slab in our DFT code, 4 runs (168 atoms): 335 to 505 s each on 16 vCPUs (AMD EPYC).", "rev-vdW-DF2 single point on a slab in our DFT code, with a search for lower electronic states, 4 runs (168 to 178 atoms): 97 to 1,353 s each on 16 vCPUs (AMD EPYC, Intel Xeon).", "a search for a fragment's poses with the learned potential PET-MAD (122 atoms): 1,490 s on 16 vCPUs (Intel Xeon).", "a search for a step's saddles with the learned potential PET-MAD, 2 runs (122 to 178 atoms): 1,273 to 2,516 s each on 16 vCPUs (Intel Xeon).", "a search for a fragment's poses among spectators with the learned potential PET-MAD (178 atoms): 2,925 s on 16 vCPUs (AMD EPYC).", "rev-vdW-DF2 search for a saddle and its ends in our DFT code, with the learned potential PET-MAD choosing the steps (178 atoms): 3,712 s on 16 vCPUs (Intel Xeon).", "r²SCAN+rVV10 single point on a slab in our DFT code, with a search for lower electronic states, 2 runs (168 to 178 atoms): 252 to 484 s each on 16 vCPUs (AMD EPYC, Intel Xeon).", "optB88-vdW single point on a slab in our DFT code, with a search for lower electronic states, 2 runs (168 to 178 atoms): 93 to 328 s each on 16 vCPUs (AMD EPYC, Intel Xeon).", "RPBE single point on a slab in our DFT code, with a search for lower electronic states, 2 runs (168 to 178 atoms): 62 to 63 s each on 16 vCPUs (AMD EPYC).", "rev-vdW-DF2 force constants of an adsorbate by finite differences in our DFT code, 2 runs (178 atoms): 707 to 800 s each on 16 vCPUs (AMD EPYC)."]}